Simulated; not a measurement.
{"formula": "Ag2UO2(PO4)2", "space_group": "C2/m", "property": "electric field gradients and quadrupole couplings", "method": {"name": "r²SCAN", "program": "dft", "known_error": "In our tests on 74 crystals, none a known magnet or with a U, 83 quadrupole couplings lay typically 10% from the measured ones, but small ones can be far off, and in four salts with nearly degenerate d orbitals Fe's Mössbauer splittings were mostly 1.6 to 3 times too large."}, "notes": ["The gradients are for atoms at rest. Vzz is the tensor's principal value of largest size. A coupling is the size of eQVzz/h, for the isotope's tabulated quadrupole moment Q (Stone, IAEA, INDC(NDS)-0833, 2021). A site's number counts its element's sites in the structure's order.", "Spin–orbit coupling is left out, which can move the gradients at and beside U. In our tests it moved some heavy elements' by next to nothing, and Bi's in Bi₂Se₃ by over half.", "The gradients are those of the magnetic state, whose order, uneven filling of the orbitals or slight distortion can give a site a gradient or an asymmetry that the structure's symmetry forbids. Where it makes a site's atoms differ, the largest is given. An NQR line leaves out the hyperfine field of that order, which would split it.", "The remaining notes are on the crystal's structure and ground state.", "r²SCAN can choose the wrong magnetic order, or give one to a crystal that really has none."], "caution": "Some of these results are doubtful; see the notes after them.", "structure": {"cell": {"a": 14.067, "b": 6.13, "c": 5.293, "beta": 105.11}, "sites": [["Ag", "4e", 0.25, 0.25, 0], ["U", "2c", 0, 0, 0.5], ["P", "4i", 0.3567, 0, 0.5736], ["O", "4i", 0.0849, 0, 0.8186], ["O", "4i", 0.2877, 0, 0.2895], ["O", "4i", 0.2891, 0, 0.7652], ["O", "8j", 0.0838, 0.2901, 0.3833]], "relaxed_in": "r²SCAN", "starting_structure": "a guess, made by putting other elements into another crystal's structure, and relaxing or resizing it with learned potentials"}, "values": {"sites": {"Ag": {"Vzz_1e21_V_per_m2": -5.97, "asymmetry": 0.51}, "U": {"Vzz_1e21_V_per_m2": null}, "P": {"Vzz_1e21_V_per_m2": -2.2, "asymmetry": 0.41}, "O1": {"Vzz_1e21_V_per_m2": 1.42, "asymmetry": 0.02, "Vzz_axis": "at 15° to its shortest bond (to U)", "isotope": "17O", "quadrupole_coupling_size_MHz": 0.879, "highest_NQR_line_MHz": 0.264}, "O2": {"Vzz_1e21_V_per_m2": -10.8, "asymmetry": 0.6, "Vzz_axis": "at 85° to its shortest bond (to P)", "isotope": "17O", "quadrupole_coupling_size_MHz": 6.66, "highest_NQR_line_MHz": 1.88}, "O3": {"Vzz_1e21_V_per_m2": -10.9, "asymmetry": 0.59, "Vzz_axis": "at 85° to its shortest bond (to P)", "isotope": "17O", "quadrupole_coupling_size_MHz": 6.75, "highest_NQR_line_MHz": 1.91}, "O4": {"Vzz_1e21_V_per_m2": 9.09, "asymmetry": 0.17, "Vzz_axis": "towards a neighbouring P", "isotope": "17O", "quadrupole_coupling_size_MHz": 5.63, "highest_NQR_line_MHz": 1.68}}}, "ground_state": {"method": "r²SCAN", "program": "dft", "energy_above_hull_meV_per_atom": 0, "magnetic_order": "antiferromagnetic"}, "notes_on_the_results": {"notes": ["In 10²¹ V/m², Vzz comes out as −74.3 (asymmetry 0.98) at U. That isn't given as a value, since the f shell may be partly filled, and this calculation can't be relied on for which of its orbitals are filled.", "By Löwdin's projections, O2's p orbital along the axis of Vzz holds 1.86 electrons, and the two across it 1.62 each on average; O3's p orbital along the axis of Vzz holds 1.86 electrons, and the two across it 1.61 each on average; O4's p orbital along the axis of Vzz holds 1.53 electrons, and the two across it 1.75 each on average. These counts move charge from anions to cations, so they compare only between sites with like neighbours, and to about 0.03 electron. In our tests such counts followed large changes of a gradient, but not always those of about 10%.", "Where the asymmetry is near 1, Vzz's sign and axis say little.", "The remaining notes are on the crystal's structure and ground state.", "Without a U, the gap in r²SCAN of a compound with moments on an open d shell can be several times too narrow."]}, "run_times": {"this_property": ["r²SCAN single point with electric field gradients (30 atoms, 120 k-points, spin-polarised): 52 s on 16 vCPUs (Intel Xeon).", "r²SCAN single point (30 atoms, 120 k-points, spin-polarised): 73 s on 16 vCPUs (Intel Xeon).", "Together these used 33 vCPU-minutes."]}}